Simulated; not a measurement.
{"formula": "Sc3CrB7", "space_group": "Cmcm", "property": "plasma frequency and Fermi velocity", "method": {"name": "r²SCAN", "program": "The DFT code and BoltzTraP2 26.3.1", "known_error": "In our tests on 28 metals, its plasma frequencies missed the measured ones by 13% in the median and were mostly too high, most of all in the magnets Fe and FeSn, at 1.7 and 2.6 times the measured."}, "notes": ["BoltzTraP2 interpolated the bands from 1520 irreducible k-points. The sums over the Fermi surface are at 300 K, without spin–orbit coupling. The plasma frequency is Drude's, unscreened. All electrons are taken to have one mean free path λ, which isn't calculated. Correlations that make electrons heavier are left out.", "These are the figures of the magnetic order that is given, and can change much with that order.", "The remaining notes are on the crystal's structure and ground state.", "r²SCAN puts the magnetic metals Cr, Fe and Co too low in energy beside many of their compounds, so one that has been made can seem unstable, most of all where that element is among its competing phases.", "r²SCAN can give a metal moments that are too large, or that the real one lacks, and can choose the wrong order."], "structure": {"cell": {"a": 3.275, "b": 14.91, "c": 8.987}, "sites": [["Sc", "4c", 0, 0.2438, 0.25], ["Sc", "8f", 0, 0.1063, 0.5566], ["Cr", "4c", 0, 0.0509, 0.25], ["B", "4c", 0, 0.4479, 0.25], ["B", "8f", 0, 0.2721, 0.5331], ["B", "8f", 0, 0.368, 0.6501], ["B", "8f", 0, 0.4825, 0.5939]], "relaxed_in": "r²SCAN", "starting_structure": "a calculated one from the Alexandria database"}, "values": {"plasma_frequency_eV": 2.12, "rms_fermi_velocity_1e5_m_per_s": 3.09, "resistivity_times_mean_free_path_1e-16_ohm_m2": 36.9, "lowest_plasma_frequency_eV": 1.05, "highest_plasma_frequency_eV": 3.36, "resistivity_times_mean_free_path_along_best_axis_1e-16_ohm_m2": 15.7, "resistivity_times_mean_free_path_along_worst_axis_1e-16_ohm_m2": 119}, "ground_state": {"method": "r²SCAN", "program": "dft", "energy_above_hull_meV_per_atom": 4, "magnetic_order": "antiferromagnetic"}, "notes_on_the_results": {"notes": ["The plasma frequency is 3.36 eV along a, 1.06 along b and 1.05 along c, with a root mean square of 2.12. On their own k-mesh, these sums have 0.18 states per eV and atom at the Fermi level.", "The resistivity times λ is 15.7 × 10⁻¹⁶ Ω m² along a, 110 along c and 119 along b, with a harmonic mean of 36.9."]}, "run_times": {"this_property": ["r²SCAN single point with band energies, 13 runs (44 atoms, 384 k-points, spin-polarised): from 2.0 min (bands at 106 k-points) to 5.3 min (bands at 380 k-points) on 16 vCPUs (AMD EPYC), summing to 52 min.", "BoltzTraP2, band interpolation and Boltzmann transport, 5 runs (44 atoms, 18 bands): from 3 s (48 irreducible k-points) to 23 s (1,520 irreducible k-points) on 4 vCPUs (AMD EPYC), summing to 40 s.", "Together these used 14 vCPU-hours."]}}